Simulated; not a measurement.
{"formula": "Ca3Mg2Au4", "space_group": "C2/m", "property": "relaxed structure and formation energy", "method": {"name": "r²SCAN", "program": "our DFT code", "known_error": "On alloys and other crystals with few anions or none in our tests, it missed measured formation enthalpies by 0.05 eV per atom and volumes by 1.5% on average. Its competing phases and elements may have used any of our builds. Put on one zero, their energies agreed within 0.13 meV per atom in nine of ten, but about one magnetic run in fifty ended in another state."}, "notes": ["A learned potential took the relaxation's first steps, and DFT finished it. No distortion of lower symmetry was looked for, except any that an order of spins or orbitals brings, so the crystal may be unstable against one.", "The values with spin–orbit coupling rest on a further run, with no atom moved. All the others leave it out. In our tests on six compounds, our DFT code and VASP differed by 0.01 eV per atom on average in the coupling's effect on the formation energy.", "The hull is built from a list of measured and predicted phases of these elements, in the same method. Most of those were relaxed by a learned potential and then loosely by DFT, which in a few left the potential's cell as it was.", "In our tests the cohesive energies of 22 transition metals missed by 0.4 eV per atom on average, and a compound carries its elements' errors in proportion.", "The states at the Fermi level are averaged over about 0.1 eV.", "A label such as Ca1 counts that element's sites, in the structure's order.", "The formation energy is relative to fcc Ca, hcp Mg and fcc Au.", "Our list of phases has no other structure of this formula, so none was compared."], "structure": {"cell": {"a": 12.11, "b": 4.328, "c": 9.073, "beta": 116.45}, "sites": [["Ca", "2a", 0, 0, 0], ["Ca", "4i", 0.3725, 0, 0.2952], ["Mg", "4i", 0.3236, 0, 0.6534], ["Au", "4i", 0.0777, 0, 0.4192], ["Au", "4i", 0.2897, 0, 0.9289]], "relaxed_in": "r²SCAN", "before_relaxation": {"source": "a calculated one from the Alexandria database", "space_group": "C2/m", "cell": {"a": 12.452, "b": 4.3, "c": 9.175, "beta": 117.14}, "sites": [["Ca", "2a", 0, 0, 0], ["Ca", "4i", 0.3729, 0, 0.2948], ["Mg", "4i", 0.3241, 0, 0.6542], ["Au", "4i", 0.0775, 0, 0.4197], ["Au", "4i", 0.2948, 0, 0.9303]]}}, "values": {"formation_energy_eV_per_atom": -0.715, "energy_above_hull_meV_per_atom": 35, "cohesive_energy_eV_per_atom": 3.31, "band_gap_eV": 0.0, "states_at_fermi_level_per_eV_per_atom": 0.5, "unenhanced_sommerfeld_coefficient_mJ_per_K2_per_mol_of_atoms": 1.17, "density_g_per_cm3": 7.46, "volume_Å3_per_atom": 23.66, "magnetic_order": "none", "formation_energy_with_spin_orbit_eV_per_atom": -0.726, "band_gap_with_spin_orbit_eV": 0.0, "states_at_fermi_level_with_spin_orbit_per_eV_per_atom": 0.45, "dimensions_of_bonding": 3, "is_polar": false, "nearest_neighbours_Å": {"Mg–Au": 2.69, "Ca–Au": 3.01}, "neighbours": {"Ca1": "6 Au (4 at 3.18 and 2 at 3.49 Å) and 4 Mg at 3.63 Å", "Ca2": "7 Au at 3.01 to 3.22 Å, 4 Mg (2 at 3.40, 1 at 3.50 and 1 at 3.55 Å) and 1 Ca at 3.62 Å", "Mg": "4 Au (2 at 2.69, 1 at 2.71 and 1 at 2.78 Å), 2 Mg at 3.35 Å and 6 Ca at 3.40 to 3.63 Å", "Au1": "3 Mg (2 at 2.69 and 1 at 2.78 Å), 1 Au at 2.85 Å and 5 Ca (2 at 3.10, 2 at 3.22 and 1 at 3.49 Å)", "Au2": "1 Mg at 2.71 Å, 2 Au at 2.89 Å and 5 Ca (1 at 3.01, 2 at 3.02 and 2 at 3.18 Å)"}, "lowest_mixture_of_other_formulas": [{"formula": "Ca2Mg3Au4", "space_group": "P2_1/c", "share_of_atoms": 0.5, "formation_energy_eV_per_atom": -0.703, "structure_is_from": "Alexandria"}, {"formula": "CaAu", "space_group": "P2_1/m", "share_of_atoms": 0.333, "formation_energy_eV_per_atom": -0.853, "structure_is_by_analogy": true}, {"formula": "CaMgAu", "space_group": "Pnma", "share_of_atoms": 0.167, "formation_energy_eV_per_atom": -0.685, "structure_is_from": "OQMD"}], "energy_above_that_mixture_meV_per_atom": 35}, "notes_on_the_results": {"notes": ["No lower state came from starting with parallel spins."]}, "run_times": {"relaxation_and_ground_state": ["The learned potential PET-MAD, first guess at the structure, which DFT may not use (9 atoms): 12 s on 4 vCPUs (Intel Xeon).", "Our DFT code, r²SCAN single point, 4 runs (9 atoms): from 14 s (48 k-points, spin-polarised) to 24 s (144 k-points, spin-polarised, light settings) on 4 vCPUs (AMD EPYC), summing to 75 s.", "Our DFT code, r²SCAN single point (9 atoms, 450 k-points): 11 s on 16 vCPUs (AMD EPYC).", "Our DFT code, r²SCAN relaxation, 2 runs (9 atoms, 5 steps): 14 s (200 k-points) and 25 s (450 k-points) on 16 vCPUs (AMD EPYC).", "Our DFT code, r²SCAN single point with band energies (9 atoms, 240 k-points, bands at 264 k-points): 19 s on 16 vCPUs (AMD EPYC).", "Our DFT code, r²SCAN single point with density of states (9 atoms, 108 k-points, 864-point k-mesh for the density of states): 12 s on 16 vCPUs (AMD EPYC).", "Our DFT code, r²SCAN+SOC single point with density of states (9 atoms, 108 k-points, 864-point k-mesh for the density of states): 47 s on 16 vCPUs (AMD EPYC).", "Together these used 40 vCPU-minutes."]}}